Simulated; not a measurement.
{"reaction": "Ca(iPr-amd)2 → Ca(iPr-amd) + iPr-amd", "what": "Loss of iPr-amd from bis(N,N'-diisopropylacetamidinato)calcium as a radical, in the gas", "ligands": {"iPr-amd": "N,N'-diisopropylacetamidinato"}, "about": "Each species is calculated as one uncharged molecule in vacuum, in its lowest form found, whatever its form in a real solid, liquid or vapour. Molecules are chosen to fill series, and some have never been made.", "series": ["Loss of iPr-amd from M(iPr-amd)2 as a radical, in the gas", "Loss of X from CaX2 as a radical, in the gas"], "method": {"program": "The DFT code, in Gaussian basis sets, with all electrons and scalar relativity (X2C).", "structures": "Shapes, conformers and spins were searched with the learned potential OrbMol-v2. The lowest few of each spin were then relaxed in PBE0-D3(BJ), which also gave the harmonic vibrations. That used x2c-TZVPPall on C and H, and the energies' basis on other atoms.", "energies": "Single points on those structures, each with a search for lower electronic states, in x2c-TZVPPall (quadruple zeta from K on) with added diffuse functions, and with no counterpoise correction. Open shells are unrestricted, and so is a singlet where that lowers it. Each species has the spin that is lowest in ωB97M-V, which is the main method. ωB97M(2) is a double hybrid.", "thermal_terms": "An ideal gas at 1 bar, of rigid rotors with PBE0-D3(BJ)'s unscaled harmonic vibrations. The entropy of modes under about 100 cm⁻¹ is damped by Grimme's formula. Only one conformer counts, so entropies and free energies of floppy molecules are rough. All the methods share these terms, and the spin–orbit shift.", "charges_and_bond_orders": "Intrinsic charges and spin populations come from the DFT code's own form of intrinsic atomic orbitals, and bond orders are Wiberg–Mayer indices in similar orbitals.", "spin_orbit_coupling": "Only degenerate radicals' first-order lowering is counted, from their PBE0 orbitals, or for a free atom from the DFT code's built-in PBE atom."}, "check_against_measurements": "This reaction counts as unchecked, as the check had too few cases like it. On 36 measured main-group bond enthalpies (nearly all to H, halogens or alkyls, and none of them to Ga or In), ωB97M-V is off by a mean of 10 kJ/mol (3.1%), and passes the marks that were set beforehand.", "check_of_the_search": "Of 139 random reactions that were searched again, with 2.5 times the effort and other random starts, 0 of 263 species and 2 of 32 saddles came out over 4 kJ/mol lower. The largest fall in a barrier was 41 kJ/mol (13%). The reaction enthalpies moved by a mean of 0.1 kJ/mol (0.04%). That leaves out 1 whose repeat hadn't ended.", "products_less_reactants": {"enthalpy_at_298_K_kJ_per_mol": {"ωB97M-V": 437.1, "PBE0-D3(BJ)": 413.5, "r²SCAN-D4": 407.3, "ωB97M(2)": 424.8}, "agreement": "The 4 values agree on its sign. They span 30 kJ/mol, or 7% of ωB97M-V's.", "its_parts_kJ_per_mol": {"ωB97M-V electronic energy": 444.4, "spin–orbit shift": 0.0, "PBE0-D3(BJ) zero-point energy": -6.0, "heating to 298 K": -1.3}, "PBE0-D3(BJ)_entropy_at_298_K_J_per_mol_K": 202, "ωB97M-V_Gibbs_energy_at_1_bar_kJ_per_mol": {"298 K": 377, "500 K": 333, "700 K": 289}, "D3(BJ)_dispersion's_part_of_PBE0's_value_kJ_per_mol": 18.7}, "the_broken_bond_in_PBE0-D3(BJ)": {"ligand": "iPr-amd", "binds": "by 2 of its 2 possible donor atoms", "distances_Å": {"Ca–N": [2.322, 2.323]}, "sum_of_those_bonds'_orders": 0.39, "ligand's_intrinsic_charge_e": -0.87, "ligand's_Bader_charge_e": -0.8, "electronic_energy_to_part_the_unrelaxed_fragments_kJ_per_mol": 447, "their_relaxation_afterwards_kJ_per_mol": {"the rest": -1, "the ligand": -26}}, "ceilings_on_the_rate": {"method": "A rough ceiling, as no path was searched: the equilibrium constant, times the rate at which the two products would rejoin if every collision of hard spheres 5 Å across did so, and at most kT/h. A barrier to rejoining, a change of spin or the need to line up makes the real rate lower, perhaps by powers of ten. It's the forward rate alone, in the high-pressure limit, so a small molecule at a reactor's pressure can be far slower, and a surface far faster. The rates aren't checked against measurements, and an error of 10 kJ/mol changes one 8-fold at 300 °C. The methods share their entropies, whose error can be tenfold too, and isn't in the spread.", "200 °C": {"log10_of_the_rate_per_s": {"ωB97M-V": -27.8, "PBE0-D3(BJ)": -25.2, "r²SCAN-D4": -24.5, "ωB97M(2)": -26.4}, "spread_across_methods_in_powers_of_ten": 3.3, "in_ωB97M-V": {"set_by": "the products' parting", "ΔH_kJ_per_mol": 435, "log10_of_the_prefactor_of_exp(−ΔH/RT)_per_s": 20.2}}, "300 °C": {"log10_of_the_rate_per_s": {"ωB97M-V": -19.3, "PBE0-D3(BJ)": -17.2, "r²SCAN-D4": -16.6, "ωB97M(2)": -18.2}, "spread_across_methods_in_powers_of_ten": 2.7, "in_ωB97M-V": {"set_by": "the products' parting", "ΔH_kJ_per_mol": 434, "log10_of_the_prefactor_of_exp(−ΔH/RT)_per_s": 20.2}}, "400 °C": {"log10_of_the_rate_per_s": {"ωB97M-V": -13.4, "PBE0-D3(BJ)": -11.5, "r²SCAN-D4": -11.0, "ωB97M(2)": -12.4}, "spread_across_methods_in_powers_of_ten": 2.3, "in_ωB97M-V": {"set_by": "the products' parting", "ΔH_kJ_per_mol": 432, "log10_of_the_prefactor_of_exp(−ΔH/RT)_per_s": 20.2}}}, "species": [{"species": "Ca(iPr-amd)2", "name": "bis(N,N'-diisopropylacetamidinato)calcium", "formula": "C16H34CaN4", "spin": "singlet", "starts_relaxed": {"by the learned potential": 48, "by DFT, until clearly higher": 2}, "in_PBE0-D3(BJ)": {"bonds_to_the_centre": [{"ligand": "iPr-amd", "count": 2, "binds": "by 2 of its 2 possible donor atoms", "distances_Å": {"Ca–N": [2.322, 2.323]}, "sum_of_those_bonds'_orders": 0.39, "ligand's_intrinsic_charge_e": -0.87}], "angles_degrees": {"N–Ca–N": [58, 138, 141]}, "centre's_charge_e": {"intrinsic": 1.74, "Bader": 1.6}, "dipole_moment_D": 0.03, "highest_filled_level_eV": -5.31, "orbital_gap_eV": 4.92, "zero_point_energy_kJ_per_mol": 1278.3, "entropy_at_298_K_J_per_mol_K": 764, "strongest_harmonic_infrared_bands_[cm⁻¹,km/mol]": [[1458, 204], [1557, 1457], [3036, 218], [3112, 288], [3123, 283]], "atoms_Å": "Ca 0.000 0.000 0.000; C -3.092 1.525 1.734; C -2.071 2.594 1.375; C -2.634 3.524 0.305; N -0.863 1.941 0.940; C 0.324 2.538 0.943; C 0.524 3.944 1.452; N 1.345 1.836 0.461; C 2.689 2.355 0.452; C 3.415 1.814 -0.771; C 3.440 1.972 1.724; H -3.322 0.912 0.857; H -4.026 1.968 2.087; H -2.705 0.868 2.515; H -1.898 3.187 2.285; H -3.563 3.996 0.635; H -1.922 4.311 0.051; H -2.841 2.956 -0.606; H 0.756 4.610 0.617; H -0.358 4.330 1.954; H 1.365 3.990 2.144; H 2.693 3.450 0.373; H 4.442 2.180 -0.820; H 3.449 0.721 -0.737; H 2.899 2.107 -1.687; H 3.486 0.883 1.814; H 4.462 2.358 1.718; H 2.934 2.355 2.612; C 0.836 -1.717 -3.868; C -0.521 -1.618 -3.176; C -1.296 -0.420 -3.704; N -0.369 -1.481 -1.749; C -0.331 -2.536 -0.942; C -0.525 -3.931 -1.484; N -0.125 -2.293 0.348; C -0.137 -3.326 1.353; C 0.610 -2.813 2.575; C -1.557 -3.733 1.733; H 0.727 -1.814 -4.951; H 1.423 -0.817 -3.662; H 1.406 -2.573 -3.503; H -1.098 -2.517 -3.431; H -2.278 -0.358 -3.232; H -0.755 0.505 -3.485; H -1.434 -0.480 -4.785; H -0.325 -4.695 -0.738; H -1.554 -4.056 -1.828; H 0.125 -4.107 -2.341; H 0.395 -4.225 1.008; H 0.643 -3.566 3.366; H 0.111 -1.926 2.978; H 1.634 -2.540 2.315; H -2.104 -2.862 2.105; H -2.101 -4.124 0.872; H -1.558 -4.498 2.514"}}, {"species": "Ca(iPr-amd)", "name": "(N,N'-diisopropylacetamidinato)calcium", "formula": "C8H17CaN2", "spin": "doublet", "⟨S²⟩_in_ωB97M-V": 0.751, "starts_relaxed": {"by the learned potential": 32, "by DFT, until clearly higher": 2}, "in_PBE0-D3(BJ)": {"bonds_to_the_centre": [{"ligand": "iPr-amd", "count": 1, "binds": "by 2 of its 2 possible donor atoms", "distances_Å": {"Ca–N": [2.277, 2.279]}, "sum_of_those_bonds'_orders": 0.42, "ligand's_intrinsic_charge_e": -0.92}], "angles_degrees": {"N–Ca–N": [59]}, "centre's_charge_e": {"intrinsic": 0.92, "Bader": 0.8}, "centre's_intrinsic_spin_population": 0.91, "dipole_moment_D": 2.87, "highest_filled_level_eV": -3.31, "orbital_gap_eV": 2.1, "zero_point_energy_kJ_per_mol": 639.6, "entropy_at_298_K_J_per_mol_K": 498, "strongest_harmonic_infrared_bands_[cm⁻¹,km/mol]": [[1457, 78], [1550, 367], [3037, 79], [3118, 109], [3128, 87]], "atoms_Å": "Ca 0.000 0.000 0.000; C 1.867 3.767 -1.195; C 2.221 2.771 -0.096; C 1.652 3.228 1.237; N 1.716 1.451 -0.385; C 2.302 0.618 -1.238; C 3.589 0.946 -1.948; N 1.678 -0.536 -1.442; C 2.221 -1.562 -2.300; C 3.104 -2.527 -1.516; C 1.077 -2.311 -2.964; H 2.285 3.463 -2.157; H 0.781 3.824 -1.307; H 2.241 4.766 -0.960; H 3.315 2.754 0.011; H 1.922 2.532 2.033; H 0.560 3.280 1.186; H 2.021 4.219 1.505; H 3.396 1.091 -3.013; H 4.301 0.126 -1.857; H 4.052 1.850 -1.563; H 2.829 -1.118 -3.100; H 3.520 -3.302 -2.165; H 2.517 -3.014 -0.733; H 3.932 -2.005 -1.032; H 1.448 -3.097 -3.624; H 0.456 -1.630 -3.550; H 0.442 -2.781 -2.207"}}, {"species": "iPr-amd", "name": "the neutral radical of the N,N'-diisopropylacetamidinato ligand", "formula": "C8H17N2", "smiles": "CC([N]C(C)C)=NC(C)C", "spin": "doublet", "⟨S²⟩_in_ωB97M-V": 0.785}], "run_times": ["search over shapes, conformers and spins, with the learned potential OrbMol-v2, 3 runs (27 to 55 atoms): 65 to 831 s each on 4 vCPUs (AMD EPYC, Intel Xeon).", "PBE0-D3(BJ) relaxations and vibrations, in the DFT code (55 atoms): 860 s on 32 vCPUs (AMD EPYC).", "single points in four functionals, with PBE0's charges and bond orders, in the DFT code (55 atoms): 441 s on 32 vCPUs (AMD EPYC).", "PBE0-D3(BJ) relaxations and vibrations, in the DFT code (28 atoms): 510 s on 16 vCPUs (AMD EPYC).", "single points in four functionals, with PBE0's charges and bond orders, in the DFT code (28 atoms): 474 s on 16 vCPUs (AMD EPYC).", "PBE0-D3(BJ) relaxations and vibrations, in the DFT code (27 atoms): 157 s on 8 vCPUs (AMD EPYC).", "single points in four functionals, with PBE0's charges and bond orders, in the DFT code (27 atoms): 99 s on 8 vCPUs (AMD EPYC).", "PBE0-D3(BJ) single points of the two unrelaxed fragments, in the DFT code (28 atoms): 30 s on 16 vCPUs (Intel Xeon)."]}